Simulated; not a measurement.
{"formula": "CIF3", "space_group": "Cmce", "property": "band gap", "method": {"name": "HSE06, without phonons or spin–orbit coupling, but for the values that name the coupling", "program": "dft", "known_error": "In our tests on crystals of molecules or rare-gas atoms, HSE06's gap was 2 to 4.6 eV narrower than our G₀W₀'s and 3.8 narrower than one measured band gap, though 0.3 above one edge of absorption."}, "notes": ["The change that spin–orbit coupling makes to the gap is from HSE06 made self-consistent with it.", "Coordinates of k are in the reciprocal axes of the conventional cell."], "structure": {"cell": {"a": 6.971, "b": 5.737, "c": 19.572}, "sites": [["C", "8f", 0, 0.1317, 0.0948], ["I", "8f", 0, 0.1477, 0.6848], ["F", "8f", 0, 0.0922, 0.8876], ["F", "16g", 0.1547, 0.1737, 0.0571]], "relaxed_in": "r²SCAN+rVV10", "starting_structure": "a calculated one from the Materials Project"}, "values": {"band_gap_eV": 4.6, "gap_type": "indirect", "valence_top_at": "Γ", "conduction_bottom_at": "zone-boundary point k = (1, 0, 0)", "least_direct_gap_eV": 4.73, "least_direct_gap_at": "Γ", "band_gap_with_spin_orbit_eV": 4.37, "least_direct_gap_with_spin_orbit_eV": 4.53}, "ground_state": {"method": "r²SCAN+rVV10", "program": "dft", "energy_above_hull_meV_per_atom": 191, "band_gap_eV": 3.72, "band_gap_with_spin_orbit_eV": 3.53, "magnetic_order": "none"}, "run_times": {"this_property": ["HSE06 single point with band energies, 2 runs (20 atoms): 9 s (15 k-points, bands at 2 k-points) and 15 s (16 k-points, bands at 3 k-points) on 16 vCPUs (AMD EPYC).", "HSE06+SOC single point with band energies (20 atoms, 15 k-points, bands at 2 k-points): 48 s on 32 vCPUs (AMD EPYC).", "Together these used 32 vCPU-minutes."]}}